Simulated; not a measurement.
{"step": "Ru(dmbd)(CO)3* → Ru(dmbd)(CO)2* + CO*", "covered_by": "H*, 16 in the cell, or 10.1 a nm²", "abbreviations": {"dmbd": "2,3-dimethylbutadiene, C6H10"}, "face": "Ru(0001)", "about": "Part of a network of reactions for the thermal atomic layer deposition of Ru on itself. The slab was cut from the crystal at rev-vdW-DF2's lattice (a = 2.711, c = 4.276 Å), and is 6.4 Å thick, with its lowest 50% of atoms held. In rev-vdW-DF2's tests of this slab with Cl, CO and an adatom, a finer k-mesh than the energies' moved an energy of adsorption by up to 0.01 eV (0.5%), a wider cell (where the site was the same) by 0.01 eV (0.6%), and more held layers by 0.07 eV (3.3%), where the percentages are of those energies' mean size.", "method": "Plane-wave PAW DFT in our DFT code. rev-vdW-DF2 made the structures and vibrations, from starts that learned potentials proposed, and r²SCAN+rVV10, optB88-vdW and RPBE are single points on those structures. optB88-vdW is close kin to rev-vdW-DF2, so their agreement shows little. RPBE has no dispersion, so it binds large fragments too weakly, to the slab and to each other. A star marks what is adsorbed. Energies are electronic, with no zero-point energy unless they say so. PET-MAD ran with D3 dispersion. The slab is Ru100, with its lowest 50 atoms held, in a cell of 1.59 nm² by 25 Å, with a dipole correction. Its k-mesh is 2×2 shifted for structures and 3×3 shifted for energies, which are extrapolated from a Gaussian smearing of 0.2 eV. Each energy had a search for lower electronic states. rev-vdW-DF2's also tested for a magnet, and the other methods have spin only where it found one. In a bond or a structure the slab's atoms are marked (s) and the layer's (l), and z is from the slab's highest atom under the layer alone. Atoms count as bonded within 1.22 times the sum of their covalent radii plus 0.1 Å, and hollows of different stacking aren't told apart. Wavenumbers are with the slab held still, so by the reduced mass the stretch of a bond to one of its atoms is too low, by up to about half where that atom is much the lighter. The layer is held still too, so the stretch of a heavy atom's bond to one of its light atoms can be several times too low. The layer's copies are spectators, and whatever the equation names is added to them. Every structure has that same count, which stay whole on the slab but are arranged anew, and its energy is taken against the layer alone, as its own search arranged it, which needn't be the lowest way. What is added can squeeze the spectators into the rest of a small cell, which can cost more than on a wide face at this coverage. Only a metal atom that is added, bare or in a complex, may bond to spectators, and not if one of its ligands is their like. Any other bond to one counts as another species, and so as another step. Whether such a layer would form, or last at a process's temperature, isn't tested here. Each reactant and product is at its lowest found, in a cell of its own with the whole layer. But Ru(dmbd)(CO)3* was sought by landing the free molecule, so a lower form may lie behind a barrier. A path may pass through such a form, and the values still count from the given one.", "the_layer_alone_in_rev-vdW-DF2": {"copies_by_their_bonds": {"H to 3 Ru": 16}}, "search": "The learned potential PET-MAD began 18 scans and 40 guesses with the bonds half made, tried tops in 64 further arrangements of the spectators, and refined the lowest. DFT tried 4 of its lowest paths, and a lower one may exist. Moves between sites, of the spectators too, are taken to be faster than the step.", "known_errors": ["Against 15 barriers of small molecules on Ru, Rh, Ir and NiAl, derived from measurements (three are those of functionals that match molecular beams, one of them RPBE), the mean absolute error was 0.41 eV (46% of the mean size) in rev-vdW-DF2, 0.50 (55%) in r²SCAN+rVV10, 0.35 (39%) in optB88-vdW and 0.16 (18%) in RPBE. On average rev-vdW-DF2 put the 7 from the gas 0.56 eV (77%) too low, the 5 splittings on the surface 0.29 eV (31%) too low and the 3 recombinations 0.28 eV (22%) too high. In rev-vdW-DF2, 29 differences between them of over 0.2 eV (0.87 on average) were 58% off, and 86% had the right sign. So rev-vdW-DF2 missed our pass mark (0.2 eV and 25%, with differences under 50% off and 85% right in sign). RPBE met it. Trends between faces are barely tested. No measured case had a halogen, a precursor or a large ligand, or was on Mo or a silicide.", "In all 26 whole reactions that were checked against tabulated enthalpies (of metal halides, carbonyls and RuO₄), all four methods put the way from the gaseous precursor to the film too far uphill, by a mean 1.6 to 1.9 eV a molecule (47% to 57% of the mean size). Their spread doesn't show this error, and how it's shared among the steps is unknown.", "That check is of clean faces. Among spectators only two values were checked, water's binding among O on Ru and CO's barrier to burning among O on Rh (with 0.44 of a layer, against the measured 0.5), and the mean absolute error was 0.18 eV (20% of the mean size) in rev-vdW-DF2, 0.33 (37%) in r²SCAN+rVV10, 0.18 (21%) in optB88-vdW and 0.27 (30%) in RPBE. These are too few for a pass.", "A lower arrangement may exist. A fragment that is no step's reactant has seldom had such a start.", "Of 161 random states and tops on covered faces, a search twice as long from another seed found one lower by over 0.1 eV for 29 (18%), by 1.12 eV at most, and only a higher one for 25. It found one for 1 of the 2 that had none.", "In 14 random cases with no spin in the narrower cells, VASP's r²SCAN+rVV10 gave the saddles' heights over their two ends within 0.008 eV of this program's on average (1.0% of their mean size), and 0.04 eV at worst."], "outcome": "The top is a saddle that was converged on DFT's forces, with a negative curvature along its mode. DFT relaxations from its two sides gave the structures before and after it. Those could stop at 0.05 eV/Å, so either may be a shelf and no true minimum.", "top_above_the_reactants_eV": {"covered": {"rev-vdW-DF2": 0.16, "r²SCAN+rVV10": 0.1, "optB88-vdW": 0.17, "RPBE": -0.16, "range": "0.33 eV, 224% of their mean size (0.07 eV without RPBE)"}, "clean": {"rev-vdW-DF2": 0.2, "r²SCAN+rVV10": 0.17, "optB88-vdW": 0.27, "RPBE": -0.03}}, "top_above_the_free_molecule_eV": {"covered": {"rev-vdW-DF2": -2.96, "r²SCAN+rVV10": -3.54, "optB88-vdW": -2.87, "RPBE": -0.43, "range": "3.11 eV, 127% of their mean size (0.67 eV without RPBE)", "signs": "agree"}, "clean": {"rev-vdW-DF2": -3.56, "r²SCAN+rVV10": -4.22, "optB88-vdW": -3.36, "RPBE": -0.95}}, "rise_of_the_top_from_the_clean_face_eV": {"rev-vdW-DF2": 0.6, "r²SCAN+rVV10": 0.68, "optB88-vdW": 0.49, "RPBE": 0.52, "range": "0.19 eV, 33% of their mean size (0.19 eV without RPBE)", "signs": "agree"}, "entrance": "PET-MAD pressed the molecule through the layer onto the slab and lifted it off in several ways, and DFT relaxed only the highest point of the lowest one or two, with the height of its centre held and springs that keep its bonds from stretching far, which can raise it. A point whose layer then moved by over 0.8 Å is passed over, so the easiest way in may be lower. It lay 2.0 Å from the slab, and at -0.76 eV against the free molecule in rev-vdW-DF2. So no clear barrier over the gas was seen, but the potential may hide one further in. In rev-vdW-DF2 it takes 1.0 eV/Å to hold it there, so it's on a steep slope, and the top lies elsewhere. The layer moved by up to 0.4 Å in that relaxation, so a point further in may lie higher.", "rates": {"about": "By transition-state theory, at kT/h over the highest in free energy of the top and the two sides, with no tunnelling, diffusion or count of equivalent paths. Where two fragments meet, a constant is per site, and is to be multiplied by both coverages. The adsorbate's atoms vibrate harmonically on a rigid slab, with imaginary modes and those under 50 cm⁻¹ raised to that, which understates the entropy of what is loosely bound. They leave out the layer's own vibrations and the entropy of its arrangements. The products apart have no energy here, so no rise to them is counted.", "°C": [200, 300, 400], "forward": {"rev-vdW-DF2_zero_point_change_to_the_top_eV": 0.02, "rev-vdW-DF2_prefactor_over_the_top_at_300_°C_per_s": "1.4e+13", "log10_rate_constant_per_s": {"rev-vdW-DF2": [11.1, 11.5, 11.8], "r²SCAN+rVV10": [11.8, 12.1, 12.2], "optB88-vdW": [11.0, 11.4, 11.7], "RPBE": [13.0, 13.1, 13.1], "range": [2.0, 1.7, 1.4], "range_without_RPBE": [0.8, 0.7, 0.5]}}, "from_the_gas": {"about": "Of an ideal gas that is trapped at every collision, and then either leaves or takes this step, on 15 sites a nm². It assumes a free way to where the path begins, which may be a ready hole in the layer, so the real chance may be orders of magnitude lower.", "collisions_per_site_and_s_at_10_Pa": [4900.0, 4500.0, 4100.0], "log10_chance_per_collision_if_the_way_in_is_free": {"rev-vdW-DF2": [0.0, 0.0, 0.0], "r²SCAN+rVV10": [0.0, 0.0, 0.0], "optB88-vdW": [0.0, 0.0, 0.0], "RPBE": [-4.4, -4.8, -5.1], "range": [4.4, 4.8, 5.1], "range_without_RPBE": [0.0, 0.0, 0.0]}}}, "in_rev-vdW-DF2": {"apart": {"Ru(dmbd)(CO)3*": "Ru to 3 Ru; C to 1 Ru (×3); C to 3 Ru"}, "along_the_path": {"before": {"eV_against_the_top_on_the_structures_mesh": -0.01, "parting_Ru1–C18_Å": 2.07, "bonded": "Ru to 3 Ru; C to 1 Ru (×2); C to 2 Ru; O to 1 Ru"}, "top": {"eV_against_the_top_on_the_structures_mesh": 0.0, "parting_Ru1–C18_Å": 2.19, "bonded": "Ru to 3 Ru; C to 1 Ru (×2); C to 2 Ru; O to 1 Ru"}, "after": {"eV_against_the_top_on_the_structures_mesh": -0.23, "parting_Ru1–C18_Å": 3.29, "bonded": "Ru to 3 Ru; C to 3 Ru; C to 1 Ru (×2); O to 1 Ru"}}, "at_the_top": {"bonds_to_the_slab_Å": {"Ru1–Ru(s)": [2.74, 2.76, 2.83], "C18–Ru(s)": [1.95], "C20–Ru(s)": [1.98, 2.4], "O21–Ru(s)": [2.35], "C22–Ru(s)": [2.04]}, "own_bonds_Å": {"Ru1–C2": 2.2, "Ru1–C5": 2.22, "C2–C5": 1.43, "C5–C6": 1.5, "Ru1–C10": 2.24, "C5–C10": 1.44, "Ru1–C11": 2.22, "C10–C11": 1.43, "C10–C14": 1.5, "Ru1–C18": 2.19, "C18–O19": 1.2, "Ru1–C20": 2.07, "C20–O21": 1.23, "Ru1–C22": 2.07, "C22–O23": 1.19}, "bader_charge_e": -0.77, "bader_charges_e": {"Ru1": 0.62, "C2": -0.11, "C5": -0.07, "C6": 0.03, "C10": -0.06, "C11": -0.14, "C14": 0.03, "C18": 0.67, "O19": -1.11, "C20": 0.53, "O21": -1.1, "C22": 0.71, "O23": -1.12}, "work_function_eV": {"the_layer_alone": 5.28, "with_it": 4.64}, "wavenumbers_cm-1": "13i 38 56 70 76 96 113 131 141 162 191 200 203 215 222 235 265 319 325 337 341 353 383 390 428 433 435 451 469 472 496 515 586 711 770 831 898 912 964 975 980 990 1012 1020 1174 1273 1330 1365 1366 1388 1423 1432 1449 1455 1465 1476 1512 1671 1732 2939 2942 2993 3011 3029 3046 3049 3055 3110 3128", "to_the_nearest_spectators_Å": ["H13–H(l) 2.52", "O21–H(l) 2.72", "H13–H(l) 2.76"], "structure_Å": "Ru1 0.00 0.00 2.30; C2 -0.93 0.55 4.23; H3 -0.63 1.57 4.45; H4 -1.99 0.35 4.35; C5 -0.03 -0.54 4.46; C6 -0.49 -1.86 5.02; H7 -0.26 -1.89 6.10; H8 -1.57 -1.97 4.90; H9 0.00 -2.72 4.55; C10 1.34 -0.29 4.07; C11 1.61 0.98 3.48; H12 1.19 1.90 3.88; H13 2.58 1.10 3.00; C14 2.44 -1.30 4.24; H15 3.19 -1.18 3.44; H16 2.94 -1.11 5.20; H17 2.09 -2.34 4.24; C18 -0.51 2.07 1.80; O19 -0.91 2.99 2.45; C20 0.86 -1.78 1.67; O21 0.87 -2.91 2.15; C22 -1.85 -0.89 2.05; O23 -2.76 -1.24 2.72; Ru(s) -1.35 -0.88 0.06; Ru(s) 1.41 -0.86 0.01; Ru(s) 0.06 1.51 0.02; Ru(s) 0.09 -3.27 -0.04; H(l) 4.09 0.66 1.03; H(l) -1.33 -4.02 1.01; H(l) 2.74 3.02 1.03"}}, "notes": ["Where a top lies below the reactants or the products, the barrier is only the rise to the higher of those."], "doubts": ["Some of these results are doubtful; see the notes after them."], "notes_on_the_results": {"doubts": ["Ru(dmbd)(CO)3* has a ligand that touches its Ru only by another atom than the usual C, which is 2.68 Å away.", "Ru(dmbd)(CO)3* on the clean face has a ligand that touches its Ru only by another atom than the usual C, which is 2.70 Å away.", "In rev-vdW-DF2 1 of 4 starts of Ru(dmbd)(CO)3* on the clean face didn't stay as they were. The lowest of those became Ru(dmbd)(CO)2* + CO*, 0.15 eV above the given state, which may be short-lived."]}, "run_times": ["a search for a fragment's layers with the learned potential PET-MAD (138 atoms): 2,236 s on 16 vCPUs (AMD EPYC).", "anneals by molecular dynamics, and relaxations with a learned potential, and not DFT (116 atoms): 110 s on one shared H100.", "relaxations with a learned potential, and not DFT (116 atoms): 1 s on one shared H100.", "rev-vdW-DF2 relaxation of a slab in our DFT code, 5 runs (116 atoms): 65 to 98 s each on 16 vCPUs (AMD EPYC).", "rev-vdW-DF2 single point on a slab in our DFT code, with a search for lower electronic states, 4 runs (116 to 139 atoms): 39 to 859 s each on 16 vCPUs (AMD EPYC).", "a search for a fragment's poses with the learned potential PET-MAD (123 atoms): 978 s on 16 vCPUs (AMD EPYC).", "a search for a step's saddles with the learned potential PET-MAD, 2 runs (123 to 139 atoms): 1,253 to 1,497 s each on 16 vCPUs (AMD EPYC).", "a search for a fragment's poses among spectators with the learned potential PET-MAD (139 atoms): 1,058 s on 16 vCPUs (AMD EPYC).", "rev-vdW-DF2 search for a saddle and its ends in our DFT code, with the learned potential PET-MAD choosing the steps (139 atoms): 1,475 s on 16 vCPUs (AMD EPYC).", "r²SCAN+rVV10 single point on a slab in our DFT code, with a search for lower electronic states, 2 runs (116 to 139 atoms): 291 to 365 s each on 16 vCPUs (AMD EPYC).", "optB88-vdW single point on a slab in our DFT code, with a search for lower electronic states, 2 runs (116 to 139 atoms): 90 to 130 s each on 16 vCPUs (AMD EPYC).", "RPBE single point on a slab in our DFT code, with a search for lower electronic states, 2 runs (116 to 139 atoms): 61 to 82 s each on 16 vCPUs (AMD EPYC).", "rev-vdW-DF2 force constants of an adsorbate by finite differences in our DFT code, 4 runs (139 atoms): 1,144 to 1,323 s each on 16 vCPUs (AMD EPYC)."]}